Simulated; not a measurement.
{"material": "amorphous Al₂O₃", "defect": "Y in place of Al", "method": "These results are calculated by density functional theory, in the hybrid HSE06 unless a key names another functional. The film is modelled by 6 periodic cells, with no surface, which were chosen from 8 for a low energy and a wide gap. First the learned potential PET-MAD-S 1.6 quenched them from the melt at about 60 K/ps, with springs to keep hot anions from pairing. r²SCAN then aged each by keeping whichever of over 100 local disturbances lowered it, and r²SCAN+rVV10 relaxed it to zero stress. Plain r²SCAN then relaxed its atoms once more. Each site is a random Al atom of a cell. The film only relaxes about the defect, and isn't melted or annealed with it, so an impurity that was there during growth may be bonded otherwise. Our plane-wave PAW DFT code relaxed each charge at fixed volume and spin, first in r²SCAN (500 eV) from distorted starts and from the neighbouring charges' structures, and then in HSE06 (450 eV) from the best of those, at the k-point (¼, ¼, ¼), with Γ too for the band edges. Spin–orbit coupling and zero-point motion are left out. Charged cells have Kumagai and Oba's correction, and vertical levels that of Gake et al., both in our own code, with the film's dielectric constants from perturbation theory in r²SCAN, at Γ in one to three of its cells.", "known_error": "In our tests, mostly on vacancies, H and main-group guests in oxides and nitrides, a site's thermodynamic level in HSE06 moved by 0.05 eV in VASP at the same structures (root mean square), by 0.2 in a cell four times as large, and by 0.2 with 60% more starts, which moved a mean of six sites by 0.1. Most hardly moved, and a few by 1 eV or more. Those starts moved HSE06's vertical levels by 0.4 eV, and formation energies in both HSE06 and r²SCAN by 0.2, apart from two sites in Si₃N₄. Where we compared them, HSE06's gaps of such cells lay from about 1.5 eV under measured ones (SiO₂ and AlN) to about 1 over (Nb₂O₅), so whether a level near an edge is in a real film's gap isn't settled.", "check_against_measurements": "In HSE06, eleven vertical levels in amorphous oxides were 0.9 eV from measured absorption, photoemission and detrapping energies (root mean square), which misses our bar of 0.6, though an absorption also has the attraction that these leave out. The error in a change was 1.2 eV, against 2.1 for predicting none. HSE06's thermodynamic levels in two silicate glasses failed against redox potentials in melts: under 80% of pairs were in order, and changes were worse than predicting none. A melt compensates each charge and these cells don't, and the errors follow the defect's charge, by about 1 eV for each unit.", "definitions": "A level is the Fermi level at which two relaxed charges are equal in energy, whatever barrier lies between them. A vertical level keeps the atoms of its first charge, and has no attraction between electron and hole. Each method's edges are its own highest filled and lowest empty levels of the same cell with nothing added. They can be tail states, and they and the film's own traps can lie on the miscoordinated atoms that a fast quench leaves. U is the level at which a charge gains an electron less that at which it loses one. It is given only at sites where every carrier is on or beside the defect, and the spin on the Y changes in both steps with no bond between anions made or broken, so its mean needn't be the difference of the mean levels. A carrier counts as spread if under about half of it lies in a sphere of 15 atoms' volume. So small a cell can't hold a shallow, hydrogen-like state. A state with no unpaired electron is spin-restricted. Each method has its own state of each charge, which is the lowest that it found, except that one with a spread carrier has to be 0.7 eV lower to count, and one with a carrier trapped elsewhere 0.5 eV. Charges that weren't tried can be lower, as the film itself can trap further carriers. A bond is any contact within 0.45 Å of the covalent radii's sum that no third atom bridges at over 80°. Formation energies have the Fermi level at the method's own valence edge, and exchange atoms with hcp Y and fcc Al. They leave out what the glass itself gained, where undoing the defect shows a gain. If the Y held all the change, its formal valence would be the charge plus 3. An atom's spin or share is that in its Voronoi cell.", "charges_tried": ["+1", "0", "−1"], "site": "5 of 6", "place_angstrom": [2.83, 6.94, 2.74], "bonds_of_the_Al_that_was_there_in_r2scan": "O at 1.72, O at 1.73, O at 1.74, O at 1.75 Å", "the_host_cells_atoms_by_number_of_bonds_in_r2scan": {"Al": {"4": 24, "5": 18, "6": 2}, "O": {"2": 4, "3": 58, "4": 4}}, "structure_before_relaxing_made_from_the_r2scan_host": {"lattice_angstrom": [[10.76, 0.053, -0.124], [0.053, 10.451, 0.085], [-0.123, 0.085, 10.452]], "positions_angstrom": {"Al1": [5.57, 2.21, 2.63], "Al2": [6.56, 7.58, 10.44], "Al3": [8.26, 2.24, 7.97], "Al4": [1.29, 0.27, 4.81], "Al5": [3.82, 8.8, 1.04], "Al6": [1.55, 2.89, 6.32], "Al7": [9.18, 9.46, 0.87], "Al8": [4.74, 8.93, 8.48], "Al9": [1.46, 7.59, 5.53], "Al10": [5.71, 5.03, 8.74], "Al11": [4.79, 2.95, 6.31], "Al12": [0.52, 2.79, 3.82], "Al13": [7.01, 4.79, 1.19], "Al14": [9.42, 7.19, 7.05], "Al15": [5.37, 8.27, 4.06], "Al16": [2.75, 3.85, 2.06], "Al17": [10.48, 10.25, 8.64], "Al18": [10.44, 5.08, 5.86], "Al19": [4.54, 10.47, 5.92], "Al20": [7.46, 10.22, 8.78], "Al21": [10.41, 4.63, 1.31], "Al22": [8.62, 9.51, 6.16], "Al23": [3.4, 6.16, 10.21], "Al24": [3.14, 4.82, 4.74], "Al25": [3.12, 3.59, 9.37], "Al26": [5.78, 2.25, 10.0], "Al27": [2.93, 1.21, 8.31], "Al28": [8.92, 5.18, 9.27], "Al29": [6.13, 7.31, 6.44], "Al30": [8.54, 0.95, 3.16], "Al31": [6.01, 5.14, 3.85], "Al32": [3.06, 6.56, 7.48], "Al33": [6.32, 10.14, 1.97], "Al34": [1.05, 0.19, 1.58], "Al35": [1.97, 8.87, 8.66], "Al36": [7.49, 4.44, 6.65], "Al37": [0.41, 7.01, 9.93], "Al38": [7.26, 1.35, 5.45], "Al39": [3.32, 0.72, 3.01], "Al40": [8.61, 3.69, 3.66], "Al41": [7.81, 7.52, 2.64], "Al42": [0.09, 2.44, 9.64], "Al43": [0.0, 8.19, 3.4], "O44": [5.49, 1.46, 5.67], "O45": [1.37, 1.04, 3.14], "O46": [6.76, 8.82, 3.2], "O47": [6.01, 1.39, 1.1], "O48": [0.59, 1.65, 5.54], "O49": [2.71, 6.13, 5.79], "O50": [1.42, 7.17, 3.69], "O51": [3.29, 5.27, 3.04], "O52": [8.05, 2.66, 6.27], "O53": [7.42, 4.56, 4.71], "O54": [8.45, 0.11, 4.7], "O55": [7.04, 1.45, 9.08], "O56": [8.14, 3.91, 8.41], "O57": [0.55, 8.76, 9.71], "O58": [2.18, 8.19, 7.05], "O59": [5.66, 6.67, 4.78], "O60": [8.12, 8.06, 0.96], "O61": [2.06, 6.72, 9.09], "O62": [5.58, 8.93, 0.88], "O63": [3.78, 5.03, 8.49], "O64": [10.69, 9.37, 1.88], "O65": [9.83, 6.63, 8.74], "O66": [9.94, 9.14, 7.24], "O67": [5.09, 0.41, 3.1], "O68": [5.96, 3.98, 10.24], "O69": [1.73, 2.61, 9.02], "O70": [7.2, 2.04, 3.66], "O71": [0.63, 9.15, 4.82], "O72": [3.06, 0.19, 4.79], "O73": [4.6, 7.49, 7.51], "O74": [3.69, 2.42, 2.53], "O75": [8.96, 9.92, 9.63], "O76": [0.31, 1.04, 0.32], "O77": [3.44, 9.02, 9.66], "O78": [9.87, 1.58, 8.32], "O79": [6.56, 5.89, 7.41], "O80": [1.49, 0.12, 8.21], "O81": [6.68, 6.2, 2.35], "O82": [2.82, 10.17, 1.64], "O83": [3.09, 4.43, 0.42], "O84": [3.17, 2.38, 6.88], "O85": [5.46, 9.03, 5.64], "O86": [3.96, 8.22, 3.06], "O87": [7.87, 7.94, 6.38], "O88": [8.11, 0.08, 1.75], "O89": [8.69, 4.37, 1.95], "O90": [10.12, 4.03, 10.1], "O91": [0.2, 6.18, 1.0], "O92": [7.58, 5.92, 10.23], "O93": [5.14, 6.53, 10.01], "O94": [4.21, 10.43, 7.67], "O95": [2.98, 7.2, 1.03], "O96": [8.94, 5.47, 6.64], "O97": [10.19, 4.22, 4.36], "O98": [4.72, 4.14, 5.0], "O99": [0.75, 4.2, 7.04], "O100": [7.59, 0.22, 7.0], "O101": [0.03, 6.78, 6.06], "O102": [9.26, 7.51, 3.5], "O103": [5.93, 3.94, 2.46], "O104": [5.82, 3.59, 7.51], "O105": [4.11, 2.1, 9.4], "O106": [0.99, 3.67, 2.22], "O107": [6.44, 8.82, 8.99], "O108": [2.01, 3.51, 4.68], "O109": [9.7, 2.19, 3.15], "Y110": [2.83, 6.94, 2.74]}}, "gap_in_hse06_ev": 5.31, "gap_in_r2scan_ev": 4.22, "levels": [{"charges": "+1/0", "above_valence_edge_in_hse06_ev": 0.18, "below_conduction_edge_in_hse06_ev": 5.13, "above_valence_edge_in_r2scan_ev": -0.22, "notes_on_hse06": ["Here the spin changes on the atoms beside the Y, and hardly on the Y itself."]}, {"charges": "0/−1", "above_valence_edge_in_hse06_ev": 5.02, "below_conduction_edge_in_hse06_ev": 0.29, "above_valence_edge_in_r2scan_ev": 4.07}], "vertical_levels": [{"from_charge": "+1", "to_charge": "0", "above_valence_edge_in_hse06_ev": 1.88, "below_conduction_edge_in_hse06_ev": 3.43}, {"from_charge": "−1", "to_charge": "0", "above_valence_edge_in_hse06_ev": 2.76, "below_conduction_edge_in_hse06_ev": 2.55}], "states_in_hse06": [{"charge": "+1", "unpaired_electrons": 1, "carriers": "on or beside the defect", "lowest_of_the_charges_tried_at_fermi_levels": "below 0.18 eV", "formation_energy_in_r2scan_ev": 1.04, "correction_included_in_hse06_ev": 0.47, "bonds_of_the_added_Y": "O at 2.06, O at 2.11, O at 2.11, O at 2.19, O at 2.60 Å", "atoms_with_most_spin": [{"atom": "O86", "spin": 0.86, "from_the_added_atom_angstrom": 2.6, "bonds": "Al at 1.82, Al at 2.10, Y at 2.60 Å"}], "other_minima": [{"uncorrected_energy_over_this_in_hse06_ev": -0.27, "unpaired_electrons": 1, "carriers": "some trapped elsewhere in the film"}], "unpaired_electrons_tried_in_either_method": [1], "starts": {"HSE06": 4, "r²SCAN": 15}, "largest_force_ev_per_angstrom": 0.023, "relaxed_positions_of_atoms_that_moved_over_0.15_angstrom": {"Al4": [1.12, 0.34, 4.86], "Al9": [1.49, 7.44, 5.75], "Al22": [8.88, 9.63, 6.07], "Al28": [8.91, 5.14, 9.02], "Al43": [-0.28, 8.57, 3.74], "O50": [1.36, 7.97, 4.1], "O54": [8.14, 0.1, 4.62], "O56": [8.06, 3.78, 8.42], "O66": [9.95, 9.11, 7.41], "O71": [-0.21, 9.7, 5.06], "O72": [2.92, 0.1, 4.82], "O91": [0.34, 6.11, 0.99], "O95": [3.21, 7.2, 0.96], "O96": [8.94, 5.45, 6.9], "O100": [7.8, 0.31, 7.02], "Y110": [1.85, 6.77, 2.44]}}, {"charge": "0", "unpaired_electrons": 0, "lowest_of_the_charges_tried_at_fermi_levels": "above 0.18 eV and below 5.02 eV", "formation_energy_in_r2scan_ev": 0.81, "bonds_of_the_added_Y": "O at 2.03, O at 2.10, O at 2.11, O at 2.30, O at 2.32 Å", "unpaired_electrons_tried_in_either_method": [0], "starts": {"HSE06": 1, "r²SCAN": 13}, "largest_force_ev_per_angstrom": 0.03, "relaxed_positions_of_atoms_that_moved_over_0.15_angstrom": {"Al4": [1.13, 0.34, 4.85], "Al9": [1.48, 7.46, 5.77], "Al14": [9.4, 7.31, 7.18], "Al15": [5.26, 8.24, 3.96], "Al22": [8.89, 9.63, 6.06], "Al28": [8.94, 5.16, 9.04], "Al43": [-0.3, 8.58, 3.73], "O50": [1.32, 8.01, 4.14], "O54": [8.12, 0.1, 4.63], "O66": [9.96, 9.12, 7.41], "O71": [-0.24, 9.73, 5.05], "O72": [2.92, 0.13, 4.82], "O86": [3.89, 8.25, 2.91], "O91": [0.43, 6.15, 1.07], "O95": [3.1, 7.24, 0.79], "O96": [8.94, 5.46, 6.93], "O100": [7.83, 0.32, 7.02], "Y110": [2.08, 6.9, 2.51]}}, {"charge": "−1", "unpaired_electrons": 1, "carriers": "on or beside the defect", "lowest_of_the_charges_tried_at_fermi_levels": "above 5.02 eV", "formation_energy_in_r2scan_ev": 4.88, "correction_included_in_hse06_ev": -0.05, "bonds_of_the_added_Y": "O at 2.08, O at 2.19, O at 2.26, O at 2.41, O at 2.42, O at 2.95 Å", "atoms_with_most_spin": [{"atom": "Al9", "spin": 0.27, "from_the_added_atom_angstrom": 3.1, "bonds": "O at 1.74, O at 1.76, O at 1.83, O at 1.86 Å"}, {"atom": "Y110", "spin": 0.26}, {"atom": "O49", "spin": 0.1, "from_the_added_atom_angstrom": 3.7, "bonds": "Al at 1.74, Al at 1.75, Al at 1.86 Å"}], "unpaired_electrons_tried_in_either_method": [1], "starts": {"HSE06": 1, "r²SCAN": 13}, "largest_force_ev_per_angstrom": 0.016, "relaxed_positions_of_atoms_that_moved_over_0.15_angstrom": {"Al4": [1.11, 0.18, 4.63], "Al9": [1.56, 7.35, 5.68], "Al20": [7.48, 10.24, 8.93], "Al22": [8.48, 9.62, 6.23], "Al28": [8.92, 5.17, 9.04], "Al30": [8.72, 0.8, 3.43], "Al32": [3.14, 6.52, 7.65], "Al38": [7.05, 1.52, 5.34], "Al43": [-0.38, 8.7, 3.65], "O44": [5.34, 1.53, 5.65], "O49": [2.72, 5.95, 6.06], "O50": [1.24, 8.62, 4.39], "O51": [3.15, 5.29, 2.99], "O54": [7.81, 0.06, 4.79], "O61": [2.09, 6.57, 9.14], "O64": [10.79, 9.26, 1.81], "O71": [-0.61, 10.21, 4.4], "O86": [3.86, 8.34, 2.99], "O88": [8.2, -0.01, 1.94], "O91": [0.4, 6.18, 1.08], "O95": [3.1, 7.23, 0.91], "O96": [8.93, 5.48, 6.86], "O99": [0.6, 4.08, 7.08], "O100": [7.67, 0.33, 7.21], "Y110": [1.98, 7.12, 2.66]}}]}